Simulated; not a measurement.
{"formula": "ErAuSn", "space_group": "P6_3mc", "property": "electric field gradients and quadrupole couplings", "method": {"name": "r²SCAN", "program": "our DFT code", "known_error": "These runs use's own PAW data, which differ from the ground state's."}, "notes": ["The gradients are for atoms at rest. Vzz is the tensor's principal value of largest size. A coupling is the size of eQVzz/h, for the isotope's tabulated quadrupole moment Q (Stone, IAEA, INDC(NDS)-0833, 2021).", "Spin–orbit coupling is left out, which can move the gradients at and beside Au and Sn. In our tests it moved some heavy elements' by next to nothing, and Bi's in Bi₂Se₃ by over half.", "In our tests on five metals of lanthanides with 4f in the core, each relaxed in both codes, our DFT code's and VASP's gradients at atoms other than the lanthanide and Pt differed by up to a quarter, and small ones and their asymmetries by more.", "Any hyperfine field from the 4f moments of Er is left out.", "The remaining notes are on the crystal's structure and ground state.", "Er is calculated as trivalent, with its 4f electrons held in the core, so their moment and levels are left out. Its PAW file is pslibrary's, regenerated with an added f projector that was set by agreement with VASP.", "The ground state's values with spin–orbit coupling are our DFT code's without it, plus the changes that VASP finds in r²SCAN, since our DFT code can't add it with our PAW files that hold 4f electrons in the core."], "caution": "Some of these results are doubtful; see the notes after them.", "values": {"sites": {"Er": {"Vzz_1e21_V_per_m2": null}, "Au": {"Vzz_1e21_V_per_m2": 2.81, "asymmetry": 0.0, "Vzz_axis": "along c (towards a neighbouring Sn)", "isotope": "197Au", "quadrupole_coupling_size_MHz": 37.1, "highest_NQR_line_MHz": 18.6}, "Sn": {"Vzz_1e21_V_per_m2": 9.19, "asymmetry": 0.0}}}, "structure": {"cell": {"a": 4.638, "c": 7.413}, "sites": [["Er", "2a", 0, 0, 0], ["Au", "2b", "1/3", "2/3", 0.1645], ["Sn", "2b", "1/3", "2/3", 0.7728]], "relaxed_in": "r²SCAN", "starting_structure": "a calculated one from the Open Quantum Materials Database"}, "ground_state": {"method": "r²SCAN", "program": "our DFT code", "energy_above_hull_meV_per_atom": 70, "magnetic_order_without_4f_moments": "none"}, "notes_on_the_results": {"notes": ["In 10²¹ V/m², Vzz comes out as +1.12 (asymmetry 0.00) at Er. That isn't given as a value, since the 4f electrons are frozen as a round shell, which leaves out their own gradient.", "By Löwdin's projections in our DFT code, Au's d orbitals hold 9.57 electrons, and dxy + dx²−y² − (dxz + dyz)/2 − dz² is −0.06, with z along the axis of Vzz. These counts move charge from anions to cations, so they compare only between sites with like neighbours, and to about 0.03 electron. A positive imbalance makes Vzz more positive, but uneven p orbitals, which aren't counted, often outweigh it.", "The gradient at Au is less sure than the known error says. Those of linear gold(I) were 11 to 38% too small, and those of square-planar gold(III) up to 1.9 mm/s off, most of all where the measured one is near zero.", "At Sn, a coarser mesh of k-points may change the gradient by up to a quarter, or by 0.04 × 10²¹ V/m² where it is small.", "The remaining notes are on the crystal's structure and ground state.", "The crystal lies 70 meV per atom above another structure of this formula, a measured one (COD 1510129) in space group F-43m."]}, "run_times": {"this_property": ["Our DFT code, r²SCAN single point with electric field gradients (6 atoms, 3,300 k-points): 61 s on 4 vCPUs (Intel Xeon).", "Our DFT code, r²SCAN single point with electric field gradients on a coarser k-mesh as a check (6 atoms, 1,764 k-points): 53 s on 4 vCPUs (Intel Xeon).", "Our DFT code, r²SCAN single point (6 atoms, 847 k-points): 26 s on 4 vCPUs (AMD EPYC).", "Together these used 9.3 vCPU-minutes."]}}